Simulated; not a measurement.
{"formula": "C17H10N2O4", "space_group": "P-1", "property": "spin–orbit splittings at the band edges", "method": {"name": "r²SCAN with spin–orbit coupling", "program": "dft", "known_error": "In our tests on 11 semiconductors with no atom heavier than tellurium, r²SCAN's split-off energies were typically 5% under the measured ones (in Carrier and Wei, arXiv:cond-mat/0403409), while its gaps are usually too narrow, and its spin splittings have had only one test against measurement (Sakano et al., arXiv:1205.3005)."}, "notes": ["The bands, and so the gap, were made self-consistent with spin–orbit coupling, with no atom moved.", "The crystal has an inversion, which with time reversal keeps every level twofold, so no band's spins are split.", "Coordinates of k are in the reciprocal axes of the conventional cell.", "The remaining notes are on the crystal's structure and ground state.", "In a crystal of molecules, the gap in r²SCAN+rVV10 was typically 35 to 45% narrower than by G₀W₀ in our tests."], "values": {"r²SCAN_gap_without_the_coupling_eV": 2.99, "r²SCAN_gap_with_the_coupling_eV": 2.99, "valence_top_at": "zone-boundary point k = (0, 0.5, −0.5)", "conduction_bottom_at": "zone-boundary point k = (0, 0, 0.5)", "valence_spin_splitting_meV": 0, "valence_spin_splitting_coefficient_α_eV_Å": 0, "conduction_spin_splitting_meV": 0, "conduction_spin_splitting_coefficient_α_eV_Å": 0}, "structure": {"cell": {"a": 7.449, "b": 9.189, "c": 10.185, "alpha": 104.75, "beta": 98.6, "gamma": 93.92}, "sites": [["C", "2i", 0.0124, 0.4233, 0.2176], ["C", "2i", 0.0499, 0.336, 0.0933], ["C", "2i", 0.0765, 0.6966, 0.0268], ["C", "2i", 0.1526, 0.5177, 0.7739], ["C", "2i", 0.1364, 0.8315, 0.5903], ["C", "2i", 0.1691, 0.4273, 0.3272], ["C", "2i", 0.1614, 0.8561, 0.4642], ["C", "2i", 0.2339, 0.2861, 0.1193], ["C", "2i", 0.1991, 0.942, 0.7142], ["C", "2i", 0.2444, 0.6387, 0.0193], ["C", "2i", 0.2514, 0.9936, 0.4672], ["C", "2i", 0.2813, 0.5502, 0.8951], ["C", "2i", 0.2969, 0.0541, 0.3534], ["C", "2i", 0.2926, 0.0801, 0.7165], ["C", "2i", 0.3175, 0.1026, 0.5911], ["C", "2i", 0.4114, 0.2343, 0.56], ["C", "2i", 0.4514, 0.2975, 0.3371], ["H", "2i", 0.0491, 0.7686, 0.122], ["H", "2i", 0.0705, 0.7229, 0.5902], ["H", "2i", 0.1134, 0.7698, 0.3682], ["H", "2i", 0.183, 0.4533, 0.6765], ["H", "2i", 0.1776, 0.9205, 0.811], ["H", "2i", 0.3477, 0.6646, 0.1116], ["H", "2i", 0.3428, 0.1641, 0.8134], ["H", "2i", 0.4129, 0.5075, 0.891], ["H", "2i", 0.4644, 0.6044, 0.5917], ["H", "2i", 0.5278, 0.2382, 0.2605], ["O", "2i", 0.1894, 0.4853, 0.4504], ["O", "2i", 0.2597, -0.0014, 0.2302], ["O", "2i", 0.3213, 0.215, 0.0394], ["O", "2i", 0.4893, 0.3505, 0.6396], ["N", "2i", 0.294, 0.3419, 0.2622], ["N", "2i", 0.3944, 0.1973, 0.4162]], "relaxed_in": "r²SCAN+rVV10", "starting_structure": "a measured one from the Crystallography Open Database"}, "ground_state": {"method": "r²SCAN+rVV10", "program": "dft", "energy_above_hull_meV_per_atom": 226, "magnetic_order": "none"}, "notes_on_the_results": {"notes": ["Without the coupling, neither edge is a threefold level that lies clear of the other bands, so no split-off energy is given.", "The remaining notes are on the crystal's structure and ground state.", "Its volume ends 7% smaller than in the measured structure from which it began. The calculation leaves out thermal and zero-point expansion."]}, "run_times": {"this_property": ["r²SCAN single point, 2 runs (66 atoms): 18 s (18 k-points) and 29 s (60 k-points) on 16 vCPUs (Intel Xeon).", "r²SCAN single point with band energies, 3 runs (66 atoms, 18 k-points): from 27 s (bands at 31 k-points) to 54 s (bands at 30 k-points) on 16 vCPUs (Intel Xeon), summing to 2.2 min.", "r²SCAN+SOC single point with band energies (66 atoms, 18 k-points, with a search for the band edges over many further k-points): 19 s on 16 vCPUs (AMD EPYC).", "Together these used 53 vCPU-minutes."]}}